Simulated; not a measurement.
{"formula": "Cd", "space_group": "P6_3/mmc", "property": "relaxed structure and ground state", "method": {"name": "LAK", "program": "VASP 6.6.1", "in_general": "The crystal is relaxed with density functional theory in VASP, a plane-wave PAW code, using LAK, a meta-GGA functional, with spin. DFT starts from a learned potential's guess (PET-MAD or PET-OMat) where that lies near the starting structure, and from the starting structure too where the guess goes far. A few collinear magnetic orders are tried wherever a moment survives, and the relaxation keeps the starting symmetry unless such an order lowers it. All this is at 0 K, for perfectly ordered crystals, without zero-point energy, spin–orbit coupling, a Hubbard U or long-range dispersion forces. VASP gives the energies, forces and stresses, and our own optimiser moves the atoms and the cell, with the stress corrected for the finite cutoff."}, "structure": {"cell": {"a": 3.043, "c": 6.282}, "sites": [["Cd", "2c", "1/3", "2/3", 0.25]], "relaxed_in": "LAK", "starting_structure": "a measured one from the Crystallography Open Database", "before_relaxation": {"space_group": "P6_3/mmc", "cell": {"a": 2.979, "c": 5.618}, "sites": [["Cd", "2c", "1/3", "2/3", 0.25]]}}, "values": {"volume_Å3_per_atom": 25.18, "density_g_per_cm3": 7.41, "formation_energy_eV_per_atom": 0.0, "band_gap_eV": 0.0, "magnetic_order": "none"}, "measured": ["Measured at an unlisted temperature: a = 2.979 Å and c = 5.618 Å (Wyckoff, Crystal Structures, volume 1, 1963; COD 9008490). The relaxed volume is 16.7% larger."], "notes_on_the_results": {"notes": ["Relaxed Cd: space group P6_3/mmc, 2 atoms in the primitive cell, 25.18 Å³ per atom, 7.41 g/cm³", "Neighbours: Cd has 12 Cd (6 at 3.04 and 6 at 3.60 Å) [distorted anticuboctahedron].", "Formation energy: 0.000 eV per atom, from hcp Cd (space group P6_3/mmc).", "Magnetism: no moments. No lower state came from starting with parallel spins. The first, coarse run had moments, which died in the relaxation.", "Band gap (LAK): none, so it is a metal. The density of states at the Fermi level, averaged over about 0.1 eV, is 0.21 per eV per atom."]}, "run_times": {"this_calculation": ["VASP, LAK single point, 3 runs (2 atoms, light settings): from 19 s (1,008 k-points) to 42 s (1,008 k-points, spin-polarised) on 4 vCPUs, summing to 94 s.", "The learned potential PET-OMat, finite-difference Hessian to precondition DFT's relaxation, 2 runs (2 atoms): 7 s each on 4 vCPUs (Intel Xeon).", "VASP, LAK relaxation, 2 runs (2 atoms): 2.3 min (2,601 k-points, 5 steps) and 5.4 min (1,372 k-points, spin-polarised, 9 steps) on 16 vCPUs (AMD EPYC).", "VASP, LAK single point with band energies (2 atoms, 1,183 k-points, bands at 189 k-points): 93 s on 4 vCPUs (AMD EPYC).", "Together these used 2.3 vCPU-hours."]}}